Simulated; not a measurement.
{"material": "β-Al₀.₇₅In₀.₂₅GaO₃/β-Al₀.₅Ga₁.₅O₃ on β-Al₀.₇₅Ga₁.₂₅O₃(001)", "family": "junctions of β-Ga₂O₃'s alloys", "design": {"substrate": "beta-Al0.75Ga1.25O3", "face": "001", "first": "beta-Al0.75In0.25GaO3", "second": "beta-Al0.5Ga1.5O3"}, "junction": "β-Al₀.₇₅In₀.₂₅GaO₃/β-Al₀.₅Ga₁.₅O₃ on β-Al₀.₇₅Ga₁.₂₅O₃(001)", "structure": "β-gallia", "substrate": "β-Al₀.₇₅Ga₁.₂₅O₃", "face": "(001)", "method": {"program": "dft", "version": "0.2.0 for most permittivities and relaxations of superlattices", "settings": "PAW at 520 eV. Each layer is relaxed in r²SCAN as a strained bulk crystal. Its band edges are those of a dielectric-dependent hybrid, which is PBE0 with its share of exact exchange set once to the inverse of the layer's electronic permittivity in r²SCAN. r²SCAN adds the shifts from a finer k-mesh and from spin–orbit coupling. The potentials at the atoms of an r²SCAN superlattice line up the two layers, whose middles are held while the interfaces relax, and the barriers are the mean of its two interfaces'."}, "check_against_measurements": {"summary": "The barrier for electrons was compared with 10 measured junctions of β-(Al,Ga)₂O₃ on β-Ga₂O₃ (Bhuiyan et al., 2020, 2021 and 2023; Wakabayashi et al., 2018), each a valence offset from photoemission plus measured gaps, with up to 52% Al, which was rounded to eighths. Its mean error was 0.07 eV in a value and 0.12 eV in a change between two junctions, but nine of the ten come from one laboratory and are uncertain by 0.15 to 0.2 eV, and four are on (100), which isn't offered here since its calculated value depends by up to 0.2 eV on where the alloy's cell is cut. The barrier for holes, on which the type of alignment rests, failed its check, and the face's effect, alloys with In or more Al, other substrates and the gaps are unchecked.", "properties": {"barrier for electrons": {"bar": "met", "least_change_taken_as_resolved": "0.2 eV"}}, "failed": {"barrier for holes": "an error in a change of 0.133 eV, against a bar of 0.06 and 0.125 for predicting no change"}}, "warnings": "An alloy is one small ordered cell, the interfaces are undoped, and the atoms don't vibrate. Whether a layer could be grown, or would relax its strain, separate or take another structure, is untested.", "definitions": "The barrier for electrons is the second layer's conduction edge less the first's, and that for holes is the first's valence edge less the second's. Of the four methods, the last is the result, and the only one that the check against measurements speaks of. The substrate only sets the lattice in the plane. Strain is positive under tension, against a lattice that in an alloy is interpolated linearly between calculated ones.", "barriers_from_the_first_layer_into_the_second_eV": {"r²SCAN": {"electrons": 0.001, "holes": 0.015}, "HSE06": {"electrons": 0.031, "holes": 0.01}, "dielectric-dependent hybrid": {"electrons": 0.017, "holes": -0.016}, "that hybrid with spin–orbit coupling": {"electrons": 0.017, "holes": -0.016}}, "calculated_alignment": "between straddling and staggered, as one barrier is under 0.1 eV", "layers": [{"material": "β-Al₀.₇₅In₀.₂₅GaO₃", "is_an_ordered_model_of_an_alloy": true, "strains_along_the_cell_vectors_in_the_plane_percent": [-1.48, -1.51], "principal_strains_in_the_plane_percent": [-1.51, -1.48], "strain_along_the_growth_percent": 1.13, "mean_bonds_A": {"In–O": 2.125, "Al–O": 1.937, "Ga–O in tetrahedra": 1.841}, "electronic_permittivity_r2scan": 3.49, "share_of_exact_exchange": 0.286, "orbitals_of_the_edges_r2scan": {"valence": {"O 2p": 0.978, "Ga 4p": 0.006}, "conduction": {"O 2s": 0.294, "O 2p": 0.075, "In 5s": 0.156, "Al 3s": 0.117, "Ga 4s": 0.338, "Ga 4p": 0.012}}, "gap_eV": {"r²SCAN": 3.405, "HSE06": 4.512, "dielectric-dependent hybrid": 5.609, "that hybrid with spin–orbit coupling": 5.61}, "structure_before_relaxing_A": {"symbols": ["O", "O", "O", "O", "O", "O", "O", "O", "O", "O", "O", "O", "In", "Al", "Al", "Al", "Ga", "Ga", "Ga", "Ga"], "cell": [[12.086, 0.0, 0.0], [0.0, 2.991, 0.0], [-1.355326, 0.0, 5.683341]], "positions": [[1.845104, 0.0, 0.625168], [7.888104, 1.4955, 0.625168], [5.646337, 0.0, 1.460619], [11.689337, 1.4955, 1.460619], [9.402845, 0.0, 2.48362], [3.359845, 1.4955, 2.48362], [1.32783, 0.0, 3.199721], [7.37083, 1.4955, 3.199721], [5.084337, 0.0, 4.222723], [-0.958663, 1.4955, 4.222723], [8.88557, 0.0, 5.058174], [2.84257, 1.4955, 5.058174], [7.551188, 0.0, 1.784569], [1.508188, 1.4955, 1.784569], [3.179487, 0.0, 3.898772], [9.222487, 1.4955, 3.898772], [10.720418, 0.0, 1.165085], [4.677418, 1.4955, 1.165085], [0.010256, 0.0, 4.518256], [6.053256, 1.4955, 4.518256]]}, "structure_after_relaxing_A": {"symbols": ["O", "O", "O", "O", "O", "O", "O", "O", "O", "O", "O", "O", "In", "Al", "Al", "Al", "Ga", "Ga", "Ga", "Ga"], "cell": [[12.086, 0.0, 0.0], [0.0, 2.991, 0.0], [-1.362178, 0.0, 5.695964]], "positions": [[1.88117, 0.0, 0.699157], [7.988434, 1.4955, 0.472648], [5.453985, 0.0, 1.346653], [11.7829, 1.4955, 1.492427], [9.54166, 0.0, 2.625221], [3.271012, 1.4955, 2.492651], [1.325444, 0.0, 3.17917], [7.447171, 1.4955, 3.373101], [4.96294, -0.0, 4.148763], [-0.924062, 1.4955, 4.298767], [9.032097, 0.0, 5.099073], [2.771359, 1.4955, 4.932235], [7.506257, -0.0, 1.821543], [1.482539, 1.4955, 1.839354], [3.125586, 0.0, 3.817072], [9.331551, 1.4955, 3.993803], [10.764569, 0.0, 1.204187], [4.443136, 1.4955, 1.040071], [0.080276, -0.0, 4.594505], [5.970195, 1.4955, 4.489236]]}}, {"material": "β-Al₀.₅Ga₁.₅O₃", "is_an_ordered_model_of_an_alloy": true, "strains_along_the_cell_vectors_in_the_plane_percent": [-0.46, -0.53], "principal_strains_in_the_plane_percent": [-0.53, -0.46], "strain_along_the_growth_percent": 0.25, "mean_bonds_A": {"Al–O": 1.936, "Ga–O": 1.985, "Ga–O in tetrahedra": 1.841}, "electronic_permittivity_r2scan": 3.55, "share_of_exact_exchange": 0.282, "orbitals_of_the_edges_r2scan": {"valence": {"O 2p": 0.984, "Ga 4p": 0.006, "Ga 3d": 0.006}, "conduction": {"O 2s": 0.308, "O 2p": 0.046, "Al 3s": 0.074, "Ga 4s": 0.558, "Ga 4p": 0.014}}, "gap_eV": {"r²SCAN": 3.421, "HSE06": 4.553, "dielectric-dependent hybrid": 5.61, "that hybrid with spin–orbit coupling": 5.611}, "structure_before_relaxing_A": {"symbols": ["O", "O", "O", "O", "O", "O", "O", "O", "O", "O", "O", "O", "Al", "Ga", "Al", "Ga", "Ga", "Ga", "Ga", "Ga"], "cell": [[12.086, 0.0, 0.0], [0.0, 2.991, 0.0], [-1.385157, 0.0, 5.609755]], "positions": [[1.841823, 0.0, 0.617073], [7.884823, 1.4955, 0.617073], [5.638671, 0.0, 1.441707], [11.681671, 1.4955, 1.441707], [9.389808, 0.0, 2.451463], [3.346808, 1.4955, 2.451463], [1.311034, 0.0, 3.158292], [7.354034, 1.4955, 3.158292], [5.062172, 0.0, 4.168048], [-0.980828, 1.4955, 4.168048], [8.85902, 0.0, 4.992682], [2.81602, 1.4955, 4.992682], [7.541821, 0.0, 1.761463], [1.498821, 1.4955, 1.761463], [3.159022, 0.0, 3.848292], [9.202022, 1.4955, 3.848292], [10.714303, 0.0, 1.15], [4.671303, 1.4955, 1.15], [-0.01346, 0.0, 4.459755], [6.02954, 1.4955, 4.459755]]}, "structure_after_relaxing_A": {"symbols": ["O", "O", "O", "O", "O", "O", "O", "O", "O", "O", "O", "O", "Al", "Ga", "Al", "Ga", "Ga", "Ga", "Ga", "Ga"], "cell": [[12.086, 0.0, 0.0], [0.0, 2.991, 0.0], [-1.394354, 0.0, 5.607039]], "positions": [[1.882539, 0.0, 0.622974], [7.840114, 1.4955, 0.650378], [5.682413, -0.0, 1.437517], [11.69132, 1.4955, 1.44327], [9.323348, 0.0, 2.415137], [3.377502, 1.4955, 2.496084], [1.368298, -0.0, 3.191903], [7.314145, 1.4955, 3.110955], [5.009233, 0.0, 4.169522], [-0.999674, 1.4955, 4.163769], [8.809107, 0.0, 4.984065], [2.851533, 1.4955, 4.956662], [7.500567, 0.0, 1.76191], [1.509179, 1.4955, 1.788379], [3.19108, 0.0, 3.845129], [9.182467, 1.4955, 3.81866], [10.677711, 0.0, 1.141803], [4.667216, 1.4955, 1.136328], [0.013935, 0.0, 4.465236], [6.02443, 1.4955, 4.470711]]}}], "superlattice": {"thicknesses_A": {"β-Al₀.₅Ga₁.₅O₃": 14.0, "β-Al₀.₇₅In₀.₂₅GaO₃": 14.2}, "atoms_held": [1, 4, 7, 10, 13, 16, 19, 21, 23, 25, 26, 28, 31, 34, 37, 39, 41, 44, 46, 48, 51, 53, 54, 56, 58, 60, 63, 66, 69, 72, 75, 78, 80, 82, 85, 88, 91, 93, 95, 98], "structure_before_relaxing_A": {"symbols": ["O", "O", "O", "O", "O", "O", "O", "O", "O", "O", "O", "O", "O", "O", "O", "O", "O", "O", "O", "O", "O", "O", "O", "O", "O", "O", "O", "O", "O", "O", "Al", "Al", "Al", "Ga", "Ga", "Ga", "Al", "Al", "Ga", "Ga", "Ga", "Ga", "Ga", "Ga", "Ga", "Ga", "Ga", "Ga", "Ga", "Ga", "O", "O", "O", "O", "O", "O", "O", "O", "O", "O", "O", "O", "O", "O", "O", "O", "O", "O", "O", "O", "O", "O", "O", "O", "O", "O", "O", "O", "O", "O", "In", "In", "Al", "Al", "Al", "Al", "Al", "Al", "Al", "Al", "Ga", "Ga", "Ga", "Ga", "Ga", "Ga", "Ga", "Ga", "Ga", "Ga"], "cell": [[12.086, 0.0, 0.0], [0.0, 2.991, 0.0], [5.19467, 0.0, 28.257508]], "positions": [[1.882539, 0.0, 0.622974], [12.574185, 0.0, 6.230013], [11.179831, 0.0, 11.837052], [7.840114, 1.4955, 0.650378], [6.44576, 1.4955, 6.257417], [5.051406, 1.4955, 11.864456], [5.682413, 0.0, 1.437517], [4.288059, 0.0, 7.044556], [2.893705, 0.0, 12.651595], [11.69132, 1.4955, 1.44327], [10.296966, 1.4955, 7.050309], [8.902612, 1.4955, 12.657348], [9.323348, 0.0, 2.415137], [7.928994, 0.0, 8.022176], [6.53464, 0.0, 13.629215], [3.377502, 1.4955, 2.496084], [1.983148, 1.4955, 8.103123], [12.674794, 1.4955, 13.710162], [1.368298, 0.0, 3.191903], [12.059944, 0.0, 8.798942], [7.314145, 1.4955, 3.110955], [5.919791, 1.4955, 8.717994], [5.009233, 0.0, 4.169522], [3.614879, 0.0, 9.776561], [11.086326, 1.4955, 4.163769], [9.691972, 1.4955, 9.770808], [8.809107, 0.0, 4.984065], [7.414753, 0.0, 10.591104], [2.851533, 1.4955, 4.956662], [13.543179, 1.4955, 10.563701], [7.500567, 0.0, 1.76191], [6.106213, 0.0, 7.368949], [4.711859, 0.0, 12.975988], [1.509179, 1.4955, 1.788379], [12.200825, 1.4955, 7.395418], [10.806471, 1.4955, 13.002457], [3.19108, 0.0, 3.845129], [1.796726, 0.0, 9.452168], [9.182467, 1.4955, 3.81866], [7.788113, 1.4955, 9.425699], [10.677711, 0.0, 1.141803], [9.283357, 0.0, 6.748842], [7.889003, 0.0, 12.355881], [4.667216, 1.4955, 1.136328], [3.272862, 1.4955, 6.743367], [13.964508, 1.4955, 12.350406], [12.099935, 0.0, 4.465236], [10.705581, 0.0, 10.072275], [6.02443, 1.4955, 4.470711], [4.630076, 1.4955, 10.07775], [9.800196, 0.0, 17.564737], [8.438018, 0.0, 23.260701], [3.82146, 1.4955, 17.338228], [14.545282, 1.4955, 23.034192], [13.373011, 0.0, 18.212233], [12.010833, 0.0, 23.908197], [7.615926, 1.4955, 18.358007], [6.253748, 1.4955, 24.053971], [5.374686, 0.0, 19.490801], [16.098508, 0.0, 25.186765], [11.190038, 1.4955, 19.358231], [9.82786, 1.4955, 25.054195], [10.606648, 0.0, 14.348786], [9.24447, 0.0, 20.04475], [7.882292, 0.0, 25.740714], [4.642375, 1.4955, 14.542717], [15.366197, 1.4955, 20.238681], [14.004019, 1.4955, 25.934645], [14.244144, 0.0, 15.318379], [12.881966, 0.0, 21.014343], [11.519788, 0.0, 26.710307], [8.357142, 1.4955, 15.468383], [6.994964, 1.4955, 21.164347], [5.632786, 1.4955, 26.860311], [6.227301, 0.0, 16.268689], [4.865123, 0.0, 21.964653], [15.588945, 0.0, 27.660617], [12.052563, 1.4955, 16.101851], [10.690385, 1.4955, 21.797815], [9.328207, 1.4955, 27.493779], [15.425283, 0.0, 18.687123], [14.063105, 0.0, 24.383087], [9.401565, 1.4955, 18.704934], [8.039387, 1.4955, 24.400898], [12.40679, 0.0, 14.986688], [11.044612, 0.0, 20.682652], [9.682434, 0.0, 26.378616], [6.526755, 1.4955, 15.163419], [5.164577, 1.4955, 20.859383], [15.888399, 1.4955, 26.555347], [6.597595, 0.0, 18.069767], [5.235417, 0.0, 23.765731], [12.362162, 1.4955, 17.905651], [10.999984, 1.4955, 23.601615], [9.36148, 0.0, 15.764121], [7.999302, 0.0, 21.460085], [6.637124, 0.0, 27.156049], [3.165399, 1.4955, 15.658852], [13.889221, 1.4955, 21.354816], [12.527043, 1.4955, 27.05078]]}, "structure_after_relaxing_A": {"symbols": ["O", "O", "O", "O", "O", "O", "O", "O", "O", "O", "O", "O", "O", "O", "O", "O", "O", "O", "O", "O", "O", "O", "O", "O", "O", "O", "O", "O", "O", "O", "Al", "Al", "Al", "Ga", "Ga", "Ga", "Al", "Al", "Ga", "Ga", "Ga", "Ga", "Ga", "Ga", "Ga", "Ga", "Ga", "Ga", "Ga", "Ga", "O", "O", "O", "O", "O", "O", "O", "O", "O", "O", "O", "O", "O", "O", "O", "O", "O", "O", "O", "O", "O", "O", "O", "O", "O", "O", "O", "O", "O", "O", "In", "In", "Al", "Al", "Al", "Al", "Al", "Al", "Al", "Al", "Ga", "Ga", "Ga", "Ga", "Ga", "Ga", "Ga", "Ga", "Ga", "Ga"], "cell": [[12.086, 0.0, 0.0], [0.0, 2.991, 0.0], [5.19467, 0.0, 28.257508]], "positions": [[1.899142, -0.0, 0.607399], [12.574185, 0.0, 6.230013], [11.163861, 0.0, 11.842928], [7.815665, 1.4955, 0.654681], [6.44576, 1.4955, 6.257417], [5.089012, 1.4955, 11.88949], [5.666941, 0.0, 1.392834], [4.288059, 0.0, 7.044556], [2.93428, 0.0, 12.691514], [11.697391, 1.4955, 1.473308], [10.296966, 1.4955, 7.050309], [8.881077, 1.4955, 12.65229], [9.318796, 0.0, 2.402411], [7.928994, 0.0, 8.022176], [6.572224, 0.0, 13.728715], [3.379025, 1.4955, 2.484913], [1.983148, 1.4955, 8.103123], [12.671146, 1.4955, 13.691686], [1.372033, -0.0, 3.190967], [12.059944, 0.0, 8.798942], [7.307301, 1.4955, 3.106294], [5.919791, 1.4955, 8.717994], [5.012049, 0.0, 4.15824], [3.614879, 0.0, 9.776561], [11.083432, 1.4955, 4.17109], [9.691972, 1.4955, 9.770808], [8.809107, 0.0, 4.984065], [7.409202, -0.0, 10.599577], [2.851533, 1.4955, 4.956662], [13.559837, 1.4955, 10.575077], [7.484942, 0.0, 1.772102], [6.106213, 0.0, 7.368949], [4.773134, 0.0, 13.022941], [1.512172, 1.4955, 1.777764], [12.200825, 1.4955, 7.395418], [10.772758, 1.4955, 13.007098], [3.189628, -0.0, 3.841505], [1.796726, 0.0, 9.452168], [9.186633, 1.4955, 3.814948], [7.788113, 1.4955, 9.425699], [10.692817, 0.0, 1.13528], [9.283357, 0.0, 6.748842], [7.865305, 0.0, 12.380412], [4.640345, 1.4955, 1.098992], [3.272862, 1.4955, 6.743367], [13.993083, 1.4955, 12.359707], [12.099935, 0.0, 4.465236], [10.70165, 0.0, 10.078168], [6.02443, 1.4955, 4.470711], [4.638349, 1.4955, 10.095888], [9.773553, -0.0, 17.552195], [8.438018, 0.0, 23.260701], [3.854966, 1.4955, 17.331397], [14.545282, 1.4955, 23.034192], [13.373011, 0.0, 18.212233], [12.00465, 0.0, 23.894434], [7.615926, 1.4955, 18.358007], [6.260714, 1.4955, 24.074181], [5.374686, 0.0, 19.490801], [16.080139, -0.0, 25.163974], [11.190038, 1.4955, 19.358231], [9.843775, 1.4955, 25.072193], [10.631378, -0.0, 14.405575], [9.24447, 0.0, 20.04475], [7.912155, -0.0, 25.75912], [4.620462, 1.4955, 14.380719], [15.366197, 1.4955, 20.238681], [13.987382, 1.4955, 25.951235], [14.280853, -0.0, 15.381818], [12.881966, 0.0, 21.014343], [11.577322, 0.0, 26.724185], [8.300618, 1.4955, 15.414209], [6.994964, 1.4955, 21.164347], [5.592131, 1.4955, 26.836111], [6.181372, -0.0, 16.238083], [4.865123, 0.0, 21.964653], [15.526978, -0.0, 27.608939], [12.072449, 1.4955, 16.114876], [10.690385, 1.4955, 21.797815], [9.430745, 1.4955, 27.553658], [15.425283, 0.0, 18.687123], [14.034858, -0.0, 24.386438], [9.401565, 1.4955, 18.704934], [8.060839, 1.4955, 24.407158], [12.456604, -0.0, 15.022693], [11.044612, 0.0, 20.682652], [9.73161, 0.0, 26.421867], [6.445465, 1.4955, 15.111988], [5.164577, 1.4955, 20.859383], [15.854954, 1.4955, 26.509503], [6.58598, -0.0, 18.049615], [5.235417, 0.0, 23.765731], [12.372044, 1.4955, 17.910247], [10.999984, 1.4955, 23.601615], [9.314481, -0.0, 15.75646], [7.999302, 0.0, 21.460085], [6.606865, -0.0, 27.092817], [3.230972, 1.4955, 15.622836], [13.889221, 1.4955, 21.354816], [12.556972, 1.4955, 27.149417]]}}, "run_times": ["r²SCAN relaxation of a strained layer in the DFT code, 2 runs (20 atoms): 28 to 67 s each on 16 vCPUs (AMD EPYC).", "r²SCAN bands and permittivity of a strained layer in the DFT code, 2 runs (20 atoms): 121 to 138 s each on 16 vCPUs (AMD EPYC, Intel Xeon).", "r²SCAN, HSE06, dielectric-dependent hybrid and spin–orbit levels of a strained layer in the DFT code, 2 runs (20 atoms): 68 to 83 s each on 16 vCPUs (AMD EPYC).", "r²SCAN relaxation of the superlattice (100 atoms): 134 s on 16 vCPUs (AMD EPYC)."]}